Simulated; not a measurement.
{"formula": "CaTiO3", "space_group": "Cmcm", "property": "band gap", "method": {"name": "HSE06, without phonons or spin–orbit coupling, but for the values that name the coupling", "program": "dft", "known_error": "In our tests on 25 oxides of early transition metals to which it gave 2 to 4 eV, HSE06 missed the measured gap, mostly an edge of absorption, by 0.4 eV on average, and was usually too wide."}, "notes": ["HSE06's band edges were sought on its k-mesh, at points where the ground state's bands lie at or near their edges, and where its own levels pointed to a narrower gap. So a place that symmetry doesn't fix is usually taken from those bands, and is only rough.", "Coordinates of k are in the reciprocal axes of the conventional cell.", "The remaining notes are on the crystal's structure and ground state.", "A real form can lie above another if it is made at high pressure or temperature. DFT can also misrank two forms, as r²SCAN puts rutile above anatase, and hcp Co above bcc."], "values": {"band_gap_eV": 3.66, "gap_type": "indirect, but nearly direct", "valence_top_at": "near k = (0.25, 0, 0)", "conduction_bottom_at": "Γ", "least_direct_gap_eV": 3.67, "least_direct_gap_at": "near k = (0.17, 0, 0)", "band_gap_with_spin_orbit_eV": 3.66}, "measured": ["Measured on CaTiO3 (perovskite): band gap 3.5 eV (approximate value).", "Measured on CaTiO3 (perovskite, Pnma): band gap 3.49 eV (commercial sample).", "Measured on CaTiO3 (orthorhombic perovskite, Pnma): band gap 3.62 eV (powder, 300 K, UV-vis diffuse reflectance).", "Measured on CaTiO3 (orthorhombic perovskite, Pnma): smallest direct gap 3.5 eV (Gamma-Gamma, approximate)."], "structure": {"cell": {"a": 7.6, "b": 7.676, "c": 7.667}, "sites": [["Ca", "4c", 0, 0.0099, 0.25], ["Ca", "4c", 0, 0.5148, 0.25], ["Ti", "8d", 0.25, 0.25, 0], ["O", "8e", 0.2054, 0, 0], ["O", "8f", 0, 0.2918, 0.0439], ["O", "8g", 0.2048, 0.7449, 0.25]], "relaxed_in": "r²SCAN", "starting_structure": "a calculated one from the Materials Project"}, "ground_state": {"method": "r²SCAN", "program": "dft", "energy_above_hull_meV_per_atom": 12, "band_gap_eV": 2.56, "magnetic_order": "none"}, "notes_on_the_results": {"notes": ["At their nearest, the two edges' k-points lie 0.21 Å⁻¹ apart.", "Spin–orbit coupling doesn't change the gap in r²SCAN on this structure, and so is taken not to change HSE06's.", "The remaining notes are on the crystal's structure and ground state.", "The crystal lies 12 meV per atom above another structure of this formula, a measured one (COD 1567488) in space group Pnma."]}, "run_times": {"this_property": ["HSE06 single point with band energies (20 atoms, 45 k-points, bands at 2 k-points): 69 s on 16 vCPUs (AMD EPYC).", "r²SCAN+SOC single point with band energies (20 atoms, 36 k-points, with a search for the band edges): 3.4 min on 16 vCPUs (AMD EPYC).", "Together these used 73 vCPU-minutes.", "Of these, the runs added for a study of the band edges with spin–orbit coupling used 55 vCPU-minutes."]}}